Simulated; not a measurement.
{"subject": "Diffusion of one Co adatom on Ti(0001) under 3% of biaxial tension", "series": ["Adatoms on Ti(0001) under 3% of biaxial tension, in which the adatom changes", "Co adatoms on Ti(0001), under strain, in which the biaxial strain changes"], "substrate": "The cell has Ti₆₄ and one adatom, in 11.95 × 11.95 Å at 60°, and is 22.2 Å high. It was cut from the hcp crystal (a = 2.901 Å in PBEsol, and r²SCAN+rVV10's c/a of 1.580), with close-packed rows along x, and its lowest 32 atoms are held. In PBEsol the slab's moments of over 0.3 μB are of both signs. The clean slab was relaxed in each semilocal method, also from one random shake, which found nothing lower by over 0.02 eV. No other reconstruction was tried, whatever the real face does.", "method": {"PBEsol": "Plane-wave PAW in the DFT code, with a cutoff of 420 eV (the middle of a smooth one), 3 × 3 k-points centred on Γ, Gaussian smearing of 0.15 eV extrapolated to zero, and a dipole correction. Spin is collinear, with a free moment. Each site and saddle is converged to 0.03 eV/Å on DFT's own forces, and each saddle's DFT curvature along its path is negative or nearly zero, unless a doubt says otherwise. Forces had an SCF tolerance of 1e-6 eV an atom, which is looser than the default. Each energy had the default, and the program's search for lower electronic states. In a magnetic slab that search keeps the order of the slab's moments.", "r²SCAN+rVV10": "Converged in the same way at its own lattice constant (+0.9%), with a cutoff of 510 eV. Its points began at PBEsol's, and it had no search of its own for other sites or paths.", "RPBE": "Converged in the same way at its own lattice constant (+2.3%), with a cutoff of 420 eV. Its points began at PBEsol's, and it had no search of its own for other sites or paths.", "search": "The learned potential PET-OMat-S v1.0.0 and then PET-OMAD-S v1.0.0, corrected to this case's 13 PBEsol points, proposed the structures. From 6 unlike places it found 1 site and traced 1 path between sites. Exchange with the surface's atoms isn't covered. Every energy here is DFT's, but which sites a saddle joins, and the stability of each point in other directions, rest on that corrected potential.", "left_out": "The energies have no zero-point or thermal part, and no spin–orbit coupling. The cell is neutral, and the surface has no defects but those named."}, "known_errors": ["No measurement on a strained, capped, alloyed or partly covered metal was compared. Against 87 measured barriers on flat faces, mostly of metals, r²SCAN+rVV10's median error is 26% (0.08 eV), more often too high than too low, which misses our mark of 20%. Between cases that share an adatom or a substrate and differ by over 0.1 eV, it has the right order in 169 of 186 pairs, with a mean error of 47% of the mean difference. The measurements have errors too, and those of different laboratories sometimes differ severalfold. On the 67 that all three have, the median errors are 25% in r²SCAN+rVV10, 26% in PBEsol and 19% in RPBE.", "Against 26 measured adsorption energies of metal atoms, nearly all on metals, r²SCAN+rVV10's median error is 26% (0.53 eV; always guessing the measured median gives 15%), and it binds too strongly in 21. That misses our mark of 10%.", "A harder search from other starts, begun on another potential, was made for 24 random cases of this sort. It changed none of 31 barriers by over 0.03 eV, and 2 more had a value in only one of the searches. Rearranged structures are only met by chance, and it met one over 0.1 eV below the usual search's lowest in 1 of those cases. In one its lowest site was 1.6 eV (20%) higher.", "In 15 random cases on flat metals, two more layers with a finer k-mesh and more vacuum changed barriers by a mean of 0.01 eV (2% of their mean size) and at most 0.03 eV, and adsorption energies by a mean of 0.04 eV (1% or less of their mean size) and at most 0.14 eV. In 1 case the larger cell gave no barrier. In one more the two cells' lowest sites were unlike structures, 2.8 eV apart.", "In 11 random cases on flat metals, a wider cell changed barriers by a mean of 0.01 eV (3% of their mean size) and at most 0.07 eV, and adsorption energies by a mean of 0.04 eV (1% of their mean size) and at most 0.11 eV. In one more the two cells' lowest sites were unlike structures, 1.1 eV apart."], "meanings": "An adsorption energy is from the clean slab and the free atom, and is negative where the atom binds. A barrier for hopping is the highest saddle on the lowest route that was found from the adatom's lowest site to a copy of it, less that site's energy. A structure counts as rearranged, and not as a site, if an atom of the slab has left its place, or if the adatom lies over 2 Å below where it would touch the slab from above (by covalent radii).", "doubts": ["Some of these results are doubtful; see the notes after them."], "energies_eV": {"barrier for hopping, in the easiest direction": {"PBEsol": 0.291, "r²SCAN+rVV10": 0.063, "RPBE": 0.207}, "adsorption energy": {"PBEsol": -5.741, "r²SCAN+rVV10": -4.008, "RPBE": -4.272}, "adsorption energy in the rearranged structure": {"PBEsol": -6.218}}, "agreement_between_methods": ["The barrier for hopping spans 0.228 eV among these 3 methods, or 122% of their mean size.", "The adsorption energy spans 1.733 eV among these 3 methods, or 37% of their mean size.", "They agree on the sign of each energy that more than one of them gives."], "rates_per_second": {"about": "At 25, 100, 250 and 400 °C, for crossing one copy of that saddle from the site that its barrier counts from, by transition-state theory with no tunnelling or recrossing. Every method takes PBEsol's prefactors, which treat the adatom alone, on a held slab, as a quantum harmonic oscillator. The prefactors haven't been checked against measurements, and an error of 0.1 eV in a barrier changes a rate 49-fold at 25 °C and 5.6-fold at 400 °C.", "hopping, in the easiest direction": {"prefactor": "3.3e12, 3.3e12, 3.3e12, 3.3e12 (from vibrations of 3.0, 3.0 and 7.4 THz at the site, and 2.9 and 7.0 THz across the saddle)", "note": "The barrier is under 3 kT from 25 °C in r²SCAN+rVV10. The motion is then no longer by separate hops, and the rate is only a scale.", "PBEsol": "4.0e7, 3.9e8, 5.2e9, 2.2e10", "r²SCAN+rVV10": "2.9e11, 4.7e11, 8.1e11, 1.1e12", "RPBE": "1.1e9, 5.3e9, 3.3e10, 9.2e10", "fastest_over_slowest": "7.1e3, 1.2e3, 1.6e2, 51"}}, "routes_in_PBEsol": {"barrier for hopping, in the easiest direction": "Routes of this height span the whole plane. On the corrected potential one of them has 1 move, of 3.0 Å, and advances by (-3.0, 0.0) Å."}, "sites_and_saddles_in_PBEsol": {"lowest site": {"place": "an fcc hollow (above no atom of the second layer)", "nearest_neighbours_A": "1 Ti at 2.26, 2 Ti at 2.27", "height_over_the_clean_slab's_outermost_atom_A": 1.5, "most_displaced_atom_of_the_slab": "Ti, by 0.12 Å", "adatom's_Hirshfeld_moment_muB_along_the_top_layer's": -0.03, "change_in_the_work_function_eV": -0.05, "atoms_around_the_adatom_A": "Co 0.00 0.00 0.00; Ti -1.44 0.82 -1.54; Ti 1.44 0.83 -1.54; Ti 0.00 -1.66 -1.54; Ti 0.00 3.34 -1.44; Ti -2.90 -1.68 -1.44; Ti 2.91 -1.68 -1.44; Ti 0.00 1.75 -3.67; Ti -1.52 -0.88 -3.67; Ti 1.52 -0.88 -3.67"}, "saddle of the hop": {"energy_over_the_lowest_site_eV": 0.291, "place": "0.3 Å from an hcp hollow (above an atom of the second layer)", "nearest_neighbours_A": "1 Ti at 2.20, 2 Ti at 2.33", "height_over_the_clean_slab's_outermost_atom_A": 1.52, "most_displaced_atom_of_the_slab": "Ti, by 0.16 Å", "adatom's_Hirshfeld_moment_muB_along_the_top_layer's": -0.05, "change_in_the_work_function_eV": -0.03, "adatom's_rough_share_of_the_motion_along_the_path": 0.71, "atoms_around_the_adatom_A": "Co 0.00 0.00 0.00; Ti 0.00 1.43 -1.67; Ti 1.41 -1.09 -1.51; Ti -1.40 -1.09 -1.51; Ti -2.95 1.45 -1.41; Ti 2.96 1.45 -1.41; Ti 0.00 -0.32 -3.75; Ti 0.00 -3.77 -1.49"}, "rearranged structure": {"energy_over_the_lowest_site_eV": -0.478, "place": "beneath the surface", "nearest_neighbours_A": "1 Ti at 2.25, 2 Ti at 2.30, 2 Ti at 2.38", "height_over_the_clean_slab's_outermost_atom_A": -0.42, "most_displaced_atom_of_the_slab": "Ti, by 1.22 Å, with its neighbours 1 Co at 2.25, 2 Ti at 2.74, 2 Ti at 2.84, 1 Ti at 2.90 Å", "adatom's_Hirshfeld_moment_muB_along_the_top_layer's": 0.0, "change_in_the_work_function_eV": -0.18, "atoms_around_the_adatom_A": "Co 0.00 0.00 0.00; Ti -1.51 0.88 1.42; Ti 2.18 0.51 0.51; Ti 0.65 -2.15 0.51; Ti -0.85 -1.26 -1.82; Ti 0.67 1.37 -1.82; Ti -2.16 1.25 -1.38; Ti -2.30 -1.65 0.37; Ti 0.28 2.82 0.37; Ti 2.08 -1.20 -1.61; Ti -4.04 0.53 0.41; Ti -2.48 3.23 0.41; Ti -0.90 0.52 -4.00; Ti 3.57 1.40 -1.69; Ti 0.57 -3.79 -1.69"}}, "clean_surface": {"work_function_eV": {"PBEsol": 4.32, "r²SCAN+rVV10": 3.99, "RPBE": 3.9}, "top_layer's_d_band_centre_from_the_Fermi_level_eV": {"PBEsol": {"Ti": 1.0}}, "largest_Hirshfeld_moment_of_an_atom_muB": {"PBEsol": 0.96, "r²SCAN+rVV10": 1.79, "RPBE": 1.29}}, "free_atom": {"moment_muB": {"PBEsol": 3.0, "r²SCAN+rVV10": 3.0, "RPBE": 3.0}}, "notes_on_the_results": {"doubts": ["The search met a structure in which the atom has gone beneath the surface, or displaced or reacted with its atoms, and which is 0.48 eV lower in PBEsol. So any barriers are those of a metastable adatom, and the barrier to that structure, which wasn't calculated, may be lower.", "The methods give the adatom unlike spins at its lowest site, with 0.0 μB in PBEsol, 1.5 μB in r²SCAN+rVV10 and 0.3 μB in RPBE."]}, "run_times": ["r²SCAN+rVV10 relaxation of a bulk metal in the DFT code (2 atoms): 12 s on 8 vCPUs (AMD EPYC).", "r²SCAN+rVV10 relaxation of a clean slab (64 atoms): 1,279 s on 16 vCPUs (AMD EPYC).", "PBEsol relaxation of a bulk metal in the DFT code (2 atoms): 9 s on 8 vCPUs (AMD EPYC).", "PBEsol relaxation of a clean slab, 2 runs (64 atoms): 198 to 761 s each on 16 vCPUs (Intel Xeon).", "search for sites and paths on the learned potential PET-OMat-S v1.0.0 (65 atoms): 83 s on 8 vCPUs (AMD EPYC).", "PBEsol single points that steer the search in the DFT code, 3 runs (65 atoms): 20 to 47 s each on one H100.", "search for sites and paths on the learned potential PET-OMAD-S v1.0.0, corrected to the DFT points so far, 2 runs (65 atoms): 102 to 173 s each on 8 vCPUs (Intel Xeon).", "PBEsol points that settle a minimum, and its search for lower states, in the DFT code, 2 runs (65 atoms): 50 to 52 s each on one H100.", "PBEsol points that settle a saddle, and its search for lower states, in the DFT code (65 atoms): 78 s on one H100.", "PBEsol single point of a clean slab, with the search for lower states, in the DFT code (64 atoms): 984 s on 16 vCPUs (AMD EPYC 9755).", "PBEsol states of a free atom in the DFT code (1 atoms): 26 s on 8 vCPUs (AMD EPYC).", "PBEsol single points for the adatom's vibrations in the DFT code, 2 runs (65 atoms): 33 to 34 s each on one H100.", "r²SCAN+rVV10 single point of a clean slab, with the search for lower states, in the DFT code (64 atoms): 29 s on one H100.", "r²SCAN+rVV10 states of a free atom in the DFT code (1 atoms): 152 s on 8 vCPUs (AMD EPYC).", "r²SCAN+rVV10 points that settle a minimum, and its search for lower states, in the DFT code (65 atoms): 64 s on one H100.", "r²SCAN+rVV10 points that settle a saddle, and its search for lower states, in the DFT code (65 atoms): 77 s on one H100.", "RPBE relaxation of a bulk metal in the DFT code (2 atoms): 9 s on 8 vCPUs (AMD EPYC).", "RPBE relaxation of a clean slab, 2 runs (64 atoms): 195 to 349 s each on 16 vCPUs (AMD EPYC, AMD EPYC 9755).", "RPBE single point of a clean slab, with the search for lower states, in the DFT code (64 atoms): 366 s on 16 vCPUs (AMD EPYC).", "RPBE states of a free atom in the DFT code (1 atoms): 30 s on 8 vCPUs (AMD EPYC).", "RPBE points that settle a minimum, and its search for lower states, in the DFT code (65 atoms): 42 s on one H100.", "RPBE points that settle a saddle, and its search for lower states, in the DFT code (65 atoms): 72 s on one H100."]}